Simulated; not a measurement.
{"material": "amorphous Ta₀.₇Ho₀.₃O₂.₂ on Ge", "family": "amorphous insulators on silicon, germanium and other cubic channels", "design": {"channel": "Ge", "host": "Ta", "guest": "Ho", "share": 0.3, "nitrogen": 0}, "what": "one periodic stack of amorphous Ta₀.₇Ho₀.₃O₂.₂ and Ge(001), with two interfaces", "formula": "Ho12Ta28Ge88O104", "method": "A stack is periodic, with two abrupt interfaces on Ge(001), and has no native oxide, interlayer, hydrogen or fixed charge. The insulator has just enough extra anions to take the electrons of the faces' cut bonds. The insulator was melted and quenched between the faces by the learned potential PET-MAD, with every mass set to 25 u, under restraints that keep the channel whole, its back bonds free of anions, the anions apart and the film unpolarised. Then r²SCAN relaxed it for up to about eight steps at one k-point, with the channel's inner planes held, and lined up the two sides by the potentials at their atoms. The insulator's edges are medians over 6 cells of the glass alone, which PET-MAD quenched and r²SCAN relaxed. They are from PBE0 with 1/ε∞ of exact exchange, in one snapshot of PET-MAD's zero-point and 300 K vibrations. The channel's edges are HSE06's at r²SCAN's lattice, with the valence edge raised as spin–orbit coupling raises r²SCAN's. The code is our DFT code, but for the channel's lattice and spin–orbit shift and the glass's ε∞, which are VASP's.", "check_against_measurements": {"summary": "This method failed its check, against internal photoemission from one group on 12 channels and photoemission from seven groups on silicon. Between channels, a change in the insulator's conduction edge over the channel's valence edge was 0.68 eV off (root mean square), where 0.5 was allowed and predicting no change gives 0.70. A change of insulator was 0.69 eV off for electrons, against 0.64, and 0.87 for holes, against 0.92. Without silica, both were about twice as far off as predicting no change. Against internal photoemission, the conduction edges of insulators other than silica lay 0.5 eV too low on silicon, on average, and 0.5 eV too high on germanium. Barriers for holes were 0.7 eV too high on average, and Al₂O₃'s and HfO₂'s on silicon 0.9 to 2.3 eV too high. Nine of the alloy channels weren't compared, SiGe among them. The channel's gap, which the barrier for electrons subtracts, is unchecked, as are the density, the permittivity and the bonds.", "properties": {}}, "known_limit": "Where our DFT code holds a lanthanide's 4f shell in the core, it uses pslibrary's PAW files with an added f projector. That projector was set by agreement with VASP, so a repeat in VASP isn't wholly independent.", "caveats": ["The potential feels no long-range field, and it sets where the ions near the interface end up, and so the interface's dipole. Melting eight pairs again in r²SCAN moved their mean barriers by up to 0.7 eV, and the standard errors leave that out.", "A stack has a gap if r²SCAN gives it over 0.3 eV at its one k-point. The others are averaged in, and the mean is unsound if they are the majority.", "The learned potential treated Ho as Y. DFT has Ho with its 4f shell in the core, so the edges leave out any 4f levels.", "By our own rule, a cell is partly crystallised if its cations' strongest Bragg peak is over half a perfect crystal's. Glassy ones have 0.15 to 0.4 of it, and some lie between.", "The hybrid's gaps of these glasses can miss those of real films by about 2 eV either way. Silica's is 9.9 eV against a measured 8.9 (Afanas'ev and Stesmans, 2000)."], "this_stack": {"electron_barrier_ev": 1.844, "hole_barrier_ev": 3.304, "r2scan_gap_at_one_k_point_ev": 0.888}, "mean_of_all_stacks": {"electron_barrier_ev": 1.82, "hole_barrier_ev": 3.329, "percent_with_a_gap": 100.0}, "partly_crystallised": false, "strongest_bragg_peak_of_the_cations": 0.269, "mean_atom_of_the_channel_faces": {"bonds_to_insulator_anions": 2.125, "bonds_to_insulator_cations": 0.0, "bonds_along_the_face": 0.0, "share_with_under_four_bonds": 0.0}, "largest_force_left_ev_angstrom": 0.575, "quench_ps": 13.8, "structure_from_learned_potential": {"lattice_angstrom": [[11.361, 0.0, 0.0], [0.0, 11.361, 0.0], [0.0, 0.0, 33.312]], "sites_fractional": [["Ge", 0.9896, 0.9802, 0.4259], ["Ge", 0.2934, 0.2777, 0.4294], ["Ge", 0.9883, 0.4847, 0.4241], ["Ge", 0.2927, 0.7863, 0.4379], ["Ge", 0.51, 0.994, 0.4245], ["Ge", 0.7792, 0.2614, 0.4243], ["Ge", 0.4856, 0.5007, 0.4204], ["Ge", 0.779, 0.7729, 0.4317], ["Ge", 0.138, 0.3756, 0.386], ["Ge", 0.3897, 0.1317, 0.3844], ["Ge", 0.1411, 0.8734, 0.3886], ["Ge", 0.3675, 0.6399, 0.384], ["Ge", 0.6317, 0.3766, 0.3847], ["Ge", 0.8851, 0.1214, 0.3824], ["Ge", 0.6369, 0.8694, 0.3844], ["Ge", 0.8816, 0.6333, 0.3858], ["Ge", 0.0085, 0.2529, 0.3421], ["Ge", 0.2545, 0.0055, 0.3436], ["Ge", 0.0091, 0.7548, 0.3432], ["Ge", 0.2504, 0.5056, 0.3415], ["Ge", 0.5071, 0.2557, 0.3409], ["Ge", 0.7523, 0.0013, 0.3415], ["Ge", 0.5039, 0.7524, 0.3418], ["Ge", 0.7543, 0.5066, 0.3428], ["Ge", 0.125, 0.125, 0.2984], ["Ge", 0.375, 0.375, 0.2984], ["Ge", 0.125, 0.625, 0.2984], ["Ge", 0.375, 0.875, 0.2984], ["Ge", 0.625, 0.125, 0.2984], ["Ge", 0.875, 0.375, 0.2984], ["Ge", 0.625, 0.625, 0.2984], ["Ge", 0.875, 0.875, 0.2984], ["Ge", 0.0, 0.0, 0.2558], ["Ge", 0.25, 0.25, 0.2558], ["Ge", 0.0, 0.5, 0.2558], ["Ge", 0.25, 0.75, 0.2558], ["Ge", 0.5, 0.0, 0.2558], ["Ge", 0.75, 0.25, 0.2558], ["Ge", 0.5, 0.5, 0.2558], ["Ge", 0.75, 0.75, 0.2558], ["Ge", 0.125, 0.375, 0.2132], ["Ge", 0.375, 0.125, 0.2132], ["Ge", 0.125, 0.875, 0.2132], ["Ge", 0.375, 0.625, 0.2132], ["Ge", 0.625, 0.375, 0.2132], ["Ge", 0.875, 0.125, 0.2132], ["Ge", 0.625, 0.875, 0.2132], ["Ge", 0.875, 0.625, 0.2132], ["Ge", 0.0, 0.25, 0.1705], ["Ge", 0.25, 0.0, 0.1705], ["Ge", 0.0, 0.75, 0.1705], ["Ge", 0.25, 0.5, 0.1705], ["Ge", 0.5, 0.25, 0.1705], ["Ge", 0.75, 0.0, 0.1705], ["Ge", 0.5, 0.75, 0.1705], ["Ge", 0.75, 0.5, 0.1705], ["Ge", 0.125, 0.125, 0.1279], ["Ge", 0.375, 0.375, 0.1279], ["Ge", 0.125, 0.625, 0.1279], ["Ge", 0.375, 0.875, 0.1279], ["Ge", 0.625, 0.125, 0.1279], ["Ge", 0.875, 0.375, 0.1279], ["Ge", 0.625, 0.625, 0.1279], ["Ge", 0.875, 0.875, 0.1279], ["Ge", 0.0075, 0.9927, 0.0814], ["Ge", 0.2582, 0.2422, 0.0839], ["Ge", 0.0004, 0.4998, 0.0891], ["Ge", 0.2478, 0.752, 0.0837], ["Ge", 0.5094, 0.9913, 0.085], ["Ge", 0.7537, 0.2454, 0.0848], ["Ge", 0.5037, 0.4951, 0.0827], ["Ge", 0.7574, 0.7457, 0.0848], ["Ge", 0.1187, 0.3716, 0.0495], ["Ge", 0.3883, 0.1121, 0.0407], ["Ge", 0.1419, 0.8768, 0.033], ["Ge", 0.3746, 0.6263, 0.0428], ["Ge", 0.6348, 0.3685, 0.0396], ["Ge", 0.871, 0.1119, 0.0409], ["Ge", 0.6434, 0.8731, 0.0417], ["Ge", 0.8951, 0.6274, 0.0443], ["Ge", 0.9713, 0.2746, 0.0065], ["Ge", 0.2943, 0.9908, 0.9852], ["Ge", 0.0373, 0.7118, 0.9925], ["Ge", 0.2318, 0.501, 0.0068], ["Ge", 0.553, 0.2001, 0.9984], ["Ge", 0.7632, 0.9887, 0.9864], ["Ge", 0.4902, 0.7689, 0.0023], ["Ge", 0.7797, 0.4946, 0.0032], ["O", 0.849, 0.1014, 0.6653], ["Ho", 0.6605, 0.8603, 0.5724], ["Ta", 0.5125, 0.6274, 0.9048], ["Ta", 0.6117, 0.6241, 0.5058], ["O", 0.6215, 0.0524, 0.7842], ["O", 0.0836, 0.1053, 0.7055], ["O", 0.3331, 0.3778, 0.8058], ["Ta", 0.5733, 0.6082, 0.7992], ["Ta", 0.2009, 0.2734, 0.9382], ["O", 0.0259, 0.7729, 0.8116], ["O", 0.8408, 0.5741, 0.8834], ["O", 0.3134, 0.2841, 0.895], ["O", 0.395, 0.3929, 0.4474], ["O", 0.342, 0.3233, 0.579], ["Ta", 0.8059, 0.6939, 0.9207], ["Ta", 0.9783, 0.206, 0.6834], ["Ho", 0.3764, 0.8955, 0.5248], ["O", 0.8663, 0.7988, 0.8722], ["O", 0.2725, 0.3795, 0.9755], ["Ho", 0.4076, 0.3516, 0.5188], ["O", 0.6777, 0.0107, 0.8684], ["O", 0.0339, 0.5221, 0.4735], ["Ta", 0.15, 0.0879, 0.8458], ["O", 0.5795, 0.2712, 0.8649], ["O", 0.3785, 0.169, 0.7568], ["O", 0.2329, 0.9267, 0.9413], ["O", 0.8832, 0.8822, 0.4455], ["O", 0.4182, 0.8068, 0.8983], ["Ta", 0.7259, 0.533, 0.613], ["Ta", 0.7266, 0.2438, 0.7481], ["O", 0.145, 0.237, 0.819], ["Ta", 0.7334, 0.7689, 0.7355], ["O", 0.7013, 0.4831, 0.4924], ["Ho", 0.4569, 0.6418, 0.5848], ["O", 0.6476, 0.1352, 0.7078], ["O", 0.899, 0.359, 0.5206], ["Ta", 0.736, 0.068, 0.8214], ["O", 0.5177, 0.6778, 0.9603], ["O", 0.763, 0.2337, 0.8087], ["O", 0.5174, 0.2813, 0.954], ["O", 0.8314, 0.4133, 0.6386], ["O", 0.782, 0.3782, 0.7263], ["O", 0.5445, 0.0072, 0.5458], ["O", 0.0211, 0.215, 0.6311], ["Ta", 0.2074, 0.8257, 0.7843], ["O", 0.7309, 0.4078, 0.571], ["O", 0.9224, 0.0737, 0.8596], ["Ta", 0.1543, 0.4044, 0.8103], ["O", 0.7652, 0.1845, 0.5509], ["O", 0.7603, 0.9555, 0.529], ["O", 0.2988, 0.2073, 0.4782], ["O", 0.9511, 0.7291, 0.9488], ["O", 0.5747, 0.3133, 0.7628], ["Ta", 0.4101, 0.324, 0.7602], ["Ho", 0.7282, 0.3931, 0.8652], ["O", 0.6395, 0.7548, 0.7846], ["O", 0.3566, 0.5513, 0.9153], ["O", 0.4825, 0.6254, 0.8446], ["O", 0.1446, 0.5978, 0.9742], ["O", 0.6384, 0.0833, 0.9734], ["Ho", 0.4678, 0.0091, 0.736], ["O", 0.2669, 0.1396, 0.9634], ["O", 0.8721, 0.3841, 0.4315], ["O", 0.7252, 0.7254, 0.4782], ["Ho", 0.484, 0.6074, 0.6903], ["O", 0.5986, 0.4938, 0.9017], ["O", 0.8388, 0.8906, 0.7087], ["O", 0.8761, 0.3825, 0.985], ["O", 0.2689, 0.7633, 0.488], ["O", 0.5285, 0.7584, 0.5317], ["O", 0.467, 0.0738, 0.9077], ["Ta", 0.7281, 0.3395, 0.5192], ["O", 0.5272, 0.6071, 0.4566], ["O", 0.094, 0.9904, 0.801], ["O", 0.0907, 0.936, 0.8763], ["O", 0.5723, 0.5257, 0.6339], ["O", 0.6865, 0.6457, 0.5681], ["O", 0.1994, 0.5286, 0.8486], ["Ta", 0.6657, 0.0824, 0.5166], ["O", 0.6228, 0.896, 0.7162], ["O", 0.2433, 0.0301, 0.5278], ["O", 0.0953, 0.2879, 0.4696], ["O", 0.7595, 0.2147, 0.4742], ["Ho", 0.578, 0.9202, 0.9172], ["O", 0.5009, 0.7427, 0.641], ["O", 0.1559, 0.4336, 0.7565], ["O", 0.4208, 0.9925, 0.6697], ["O", 0.0783, 0.5936, 0.6961], ["O", 0.3287, 0.9189, 0.7691], ["O", 0.0529, 0.0422, 0.4695], ["O", 0.6809, 0.9467, 0.6318], ["Ta", 0.0626, 0.3964, 0.5108], ["O", 0.5766, 0.2586, 0.5168], ["Ta", 0.2631, 0.8579, 0.8903], ["Ta", 0.9353, 0.1549, 0.9116], ["Ho", 0.8841, 0.5208, 0.6929], ["Ho", 0.8996, 0.6152, 0.8177], ["O", 0.4972, 0.5214, 0.533], ["Ta", 0.3735, 0.8548, 0.6467], ["Ta", 0.1981, 0.7224, 0.701], ["O", 0.2058, 0.8149, 0.6536], ["O", 0.2234, 0.4329, 0.5249], ["Ta", 0.4711, 0.2306, 0.9029], ["O", 0.8598, 0.6727, 0.7543], ["O", 0.7091, 0.5243, 0.8136], ["O", 0.2899, 0.0229, 0.8584], ["O", 0.4354, 0.9041, 0.9787], ["O", 0.2569, 0.7942, 0.8364], ["O", 0.6709, 0.6496, 0.7072], ["O", 0.0353, 0.2278, 0.9593], ["Ta", 0.1997, 0.5578, 0.9032], ["O", 0.5944, 0.0472, 0.4644], ["O", 0.491, 0.5434, 0.7572], ["Ta", 0.2201, 0.4259, 0.5888], ["O", 0.1902, 0.3887, 0.6446], ["O", 0.8127, 0.6367, 0.6439], ["O", 0.1061, 0.1704, 0.8953], ["O", 0.0767, 0.2192, 0.5425], ["O", 0.6489, 0.7339, 0.8971], ["O", 0.7371, 0.8644, 0.9532], ["O", 0.1191, 0.4183, 0.9173], ["O", 0.0201, 0.3671, 0.6983], ["Ta", 0.7251, 0.0013, 0.6808], ["Ta", 0.9602, 0.8949, 0.8426], ["O", 0.867, 0.054, 0.9475], ["O", 0.8731, 0.1561, 0.7394], ["O", 0.169, 0.7208, 0.9042], ["O", 0.4029, 0.9034, 0.4496], ["O", 0.2859, 0.571, 0.5949], ["O", 0.288, 0.5763, 0.6834], ["O", 0.9967, 0.4553, 0.8177], ["O", 0.8493, 0.9514, 0.7994], ["O", 0.2403, 0.6844, 0.7588], ["Ho", 0.9817, 0.9878, 0.7433], ["Ta", 0.1844, 0.446, 0.697], ["O", 0.3722, 0.8406, 0.5888], ["Ta", 0.1499, 0.1375, 0.5019], ["O", 0.3379, 0.3765, 0.7121], ["O", 0.8406, 0.2775, 0.9012], ["O", 0.7551, 0.5881, 0.9611], ["Ho", 0.9089, 0.2942, 0.5874], ["O", 0.3696, 0.7721, 0.7013], ["O", 0.0522, 0.4293, 0.5726], ["O", 0.1087, 0.8425, 0.7314]]}, "structure_after_r2scan": {"lattice_angstrom": [[11.361, 0.0, 0.0], [0.0, 11.361, 0.0], [0.0, 0.0, 33.312]], "sites_fractional": [["Ge", 0.9803, 0.9802, 0.4253], ["Ge", 0.2867, 0.2769, 0.4272], ["Ge", 0.9806, 0.4858, 0.422], ["Ge", 0.2842, 0.7874, 0.4362], ["Ge", 0.5021, 0.9938, 0.4231], ["Ge", 0.7722, 0.2647, 0.4234], ["Ge", 0.4767, 0.4982, 0.4171], ["Ge", 0.7713, 0.7742, 0.4298], ["Ge", 0.1313, 0.3753, 0.386], ["Ge", 0.3846, 0.1319, 0.3837], ["Ge", 0.1341, 0.8767, 0.3886], ["Ge", 0.3605, 0.6402, 0.3826], ["Ge", 0.627, 0.3771, 0.3842], ["Ge", 0.8775, 0.1222, 0.3829], ["Ge", 0.6298, 0.8704, 0.3838], ["Ge", 0.8763, 0.635, 0.3849], ["Ge", 0.0048, 0.2501, 0.3418], ["Ge", 0.2519, 0.0038, 0.3427], ["Ge", 0.0071, 0.7544, 0.3424], ["Ge", 0.2464, 0.5022, 0.3407], ["Ge", 0.5045, 0.2545, 0.3401], ["Ge", 0.7495, 0.9995, 0.3408], ["Ge", 0.5009, 0.7502, 0.3408], ["Ge", 0.7522, 0.5052, 0.3419], ["Ge", 0.125, 0.125, 0.2984], ["Ge", 0.375, 0.375, 0.2984], ["Ge", 0.125, 0.625, 0.2984], ["Ge", 0.375, 0.875, 0.2984], ["Ge", 0.625, 0.125, 0.2984], ["Ge", 0.875, 0.375, 0.2984], ["Ge", 0.625, 0.625, 0.2984], ["Ge", 0.875, 0.875, 0.2984], ["Ge", 0.0, 0.0, 0.2558], ["Ge", 0.25, 0.25, 0.2558], ["Ge", 0.0, 0.5, 0.2558], ["Ge", 0.25, 0.75, 0.2558], ["Ge", 0.5, 0.0, 0.2558], ["Ge", 0.75, 0.25, 0.2558], ["Ge", 0.5, 0.5, 0.2558], ["Ge", 0.75, 0.75, 0.2558], ["Ge", 0.125, 0.375, 0.2132], ["Ge", 0.375, 0.125, 0.2132], ["Ge", 0.125, 0.875, 0.2132], ["Ge", 0.375, 0.625, 0.2132], ["Ge", 0.625, 0.375, 0.2132], ["Ge", 0.875, 0.125, 0.2132], ["Ge", 0.625, 0.875, 0.2132], ["Ge", 0.875, 0.625, 0.2132], ["Ge", 0.0, 0.25, 0.1705], ["Ge", 0.25, 0.0, 0.1705], ["Ge", 0.0, 0.75, 0.1705], ["Ge", 0.25, 0.5, 0.1705], ["Ge", 0.5, 0.25, 0.1705], ["Ge", 0.75, 0.0, 0.1705], ["Ge", 0.5, 0.75, 0.1705], ["Ge", 0.75, 0.5, 0.1705], ["Ge", 0.125, 0.125, 0.1279], ["Ge", 0.375, 0.375, 0.1279], ["Ge", 0.125, 0.625, 0.1279], ["Ge", 0.375, 0.875, 0.1279], ["Ge", 0.625, 0.125, 0.1279], ["Ge", 0.875, 0.375, 0.1279], ["Ge", 0.625, 0.625, 0.1279], ["Ge", 0.875, 0.875, 0.1279], ["Ge", 0.0039, 0.9953, 0.0813], ["Ge", 0.255, 0.2443, 0.084], ["Ge", 0.9973, 0.5014, 0.0887], ["Ge", 0.2445, 0.7537, 0.0835], ["Ge", 0.5058, 0.9943, 0.0847], ["Ge", 0.7499, 0.2485, 0.0845], ["Ge", 0.4991, 0.4989, 0.0834], ["Ge", 0.7533, 0.7496, 0.0848], ["Ge", 0.1146, 0.3727, 0.0482], ["Ge", 0.3809, 0.1144, 0.0403], ["Ge", 0.1347, 0.8775, 0.0322], ["Ge", 0.3701, 0.6277, 0.042], ["Ge", 0.6281, 0.375, 0.0397], ["Ge", 0.8648, 0.1131, 0.0401], ["Ge", 0.6372, 0.8749, 0.0406], ["Ge", 0.8873, 0.628, 0.0439], ["Ge", 0.9612, 0.2786, 0.0072], ["Ge", 0.2846, 0.9906, 0.9862], ["Ge", 0.0267, 0.7132, 0.9928], ["Ge", 0.2238, 0.5059, 0.0064], ["Ge", 0.5377, 0.2122, 0.0003], ["Ge", 0.7444, 0.9986, 0.9864], ["Ge", 0.4837, 0.7707, 0.0016], ["Ge", 0.7719, 0.498, 0.0023], ["O", 0.8167, 0.1206, 0.6704], ["Ho", 0.6488, 0.8623, 0.5699], ["Ta", 0.4999, 0.6307, 0.9036], ["Ta", 0.5963, 0.6261, 0.5025], ["O", 0.5837, 0.0636, 0.7811], ["O", 0.0274, 0.1427, 0.7141], ["O", 0.3307, 0.3849, 0.8053], ["Ta", 0.5583, 0.612, 0.7974], ["Ta", 0.1855, 0.2776, 0.9396], ["O", 0.9959, 0.7684, 0.8143], ["O", 0.8406, 0.5908, 0.8772], ["O", 0.2953, 0.2835, 0.8957], ["O", 0.3883, 0.3918, 0.4453], ["O", 0.3289, 0.3172, 0.5749], ["Ta", 0.7977, 0.694, 0.9182], ["Ta", 0.9391, 0.2401, 0.6828], ["Ho", 0.3637, 0.8966, 0.5224], ["O", 0.8468, 0.8276, 0.8807], ["O", 0.2649, 0.3863, 0.9741], ["Ho", 0.3951, 0.3551, 0.5159], ["O", 0.664, 0.0203, 0.8619], ["O", 0.0229, 0.5255, 0.4718], ["Ta", 0.1231, 0.0931, 0.8459], ["O", 0.553, 0.2713, 0.8655], ["O", 0.3617, 0.2, 0.7441], ["O", 0.2268, 0.9316, 0.9398], ["O", 0.8754, 0.8812, 0.4452], ["O", 0.4067, 0.8109, 0.8953], ["Ta", 0.7109, 0.5361, 0.6129], ["Ta", 0.6908, 0.2389, 0.7433], ["O", 0.1275, 0.2434, 0.8177], ["Ta", 0.7083, 0.7722, 0.7324], ["O", 0.6887, 0.4862, 0.4916], ["Ho", 0.4462, 0.6459, 0.5824], ["O", 0.6081, 0.1403, 0.704], ["O", 0.8843, 0.3629, 0.5192], ["Ta", 0.7127, 0.0736, 0.8129], ["O", 0.5059, 0.6795, 0.9586], ["O", 0.7263, 0.2446, 0.8067], ["O", 0.4985, 0.2858, 0.9545], ["O", 0.8261, 0.417, 0.6376], ["O", 0.7942, 0.3368, 0.7155], ["O", 0.5339, 0.0076, 0.5448], ["O", 0.9983, 0.2248, 0.633], ["Ta", 0.1883, 0.844, 0.7824], ["O", 0.7195, 0.4116, 0.5707], ["O", 0.9245, 0.0839, 0.857], ["Ta", 0.1556, 0.4031, 0.8053], ["O", 0.7528, 0.1882, 0.5501], ["O", 0.749, 0.9579, 0.5281], ["O", 0.2849, 0.2111, 0.4767], ["O", 0.9392, 0.7287, 0.9491], ["O", 0.5564, 0.3348, 0.7556], ["Ta", 0.3882, 0.355, 0.7526], ["Ho", 0.6986, 0.385, 0.8605], ["O", 0.6277, 0.7582, 0.7837], ["O", 0.3428, 0.5544, 0.9122], ["O", 0.4722, 0.6327, 0.843], ["O", 0.137, 0.6037, 0.9738], ["O", 0.6232, 0.0982, 0.9765], ["Ho", 0.443, 0.0283, 0.7308], ["O", 0.25, 0.1438, 0.9643], ["O", 0.8621, 0.3891, 0.4308], ["O", 0.7114, 0.727, 0.476], ["Ho", 0.4542, 0.6004, 0.6875], ["O", 0.5857, 0.4971, 0.8989], ["O", 0.8162, 0.8924, 0.7054], ["O", 0.8667, 0.3842, 0.9849], ["O", 0.2616, 0.7646, 0.4867], ["O", 0.5168, 0.7605, 0.53], ["O", 0.4531, 0.0693, 0.9092], ["Ta", 0.713, 0.3422, 0.5185], ["O", 0.5137, 0.605, 0.4544], ["O", 0.073, 0.9899, 0.7992], ["O", 0.0763, 0.9365, 0.8755], ["O", 0.5591, 0.5246, 0.6332], ["O", 0.6707, 0.6499, 0.5696], ["O", 0.1784, 0.5192, 0.8479], ["Ta", 0.6538, 0.0846, 0.5156], ["O", 0.6009, 0.9049, 0.7162], ["O", 0.2342, 0.0333, 0.5261], ["O", 0.0777, 0.2874, 0.4686], ["O", 0.7459, 0.2195, 0.4734], ["Ho", 0.5723, 0.9214, 0.9115], ["O", 0.4776, 0.7388, 0.6397], ["O", 0.1912, 0.409, 0.7487], ["O", 0.4083, 0.9956, 0.6655], ["O", 0.0618, 0.6055, 0.6956], ["O", 0.307, 0.9369, 0.7653], ["O", 0.0427, 0.0419, 0.4693], ["O", 0.6695, 0.9473, 0.6302], ["Ta", 0.0473, 0.3991, 0.5083], ["O", 0.5624, 0.261, 0.5162], ["Ta", 0.25, 0.8641, 0.889], ["Ta", 0.9189, 0.1661, 0.9104], ["Ho", 0.8758, 0.5321, 0.6919], ["Ho", 0.8874, 0.6078, 0.8099], ["O", 0.4829, 0.5237, 0.5309], ["Ta", 0.356, 0.8574, 0.6439], ["Ta", 0.177, 0.739, 0.6991], ["O", 0.1868, 0.8346, 0.652], ["O", 0.2103, 0.4316, 0.5222], ["Ta", 0.4506, 0.2268, 0.9047], ["O", 0.8364, 0.6668, 0.7476], ["O", 0.6927, 0.5226, 0.8103], ["O", 0.266, 0.0309, 0.8579], ["O", 0.424, 0.9024, 0.9789], ["O", 0.2404, 0.8059, 0.8332], ["O", 0.6344, 0.6565, 0.7063], ["O", 0.0183, 0.2302, 0.9586], ["Ta", 0.1846, 0.5596, 0.9023], ["O", 0.5852, 0.0471, 0.4636], ["O", 0.4648, 0.5514, 0.757], ["Ta", 0.21, 0.4229, 0.5847], ["O", 0.183, 0.3884, 0.6418], ["O", 0.7949, 0.6389, 0.6456], ["O", 0.091, 0.1782, 0.8951], ["O", 0.0618, 0.2199, 0.5422], ["O", 0.6391, 0.7345, 0.8957], ["O", 0.7149, 0.8764, 0.9532], ["O", 0.1031, 0.4237, 0.919], ["O", 0.0138, 0.3918, 0.6963], ["Ta", 0.7021, 0.0048, 0.6797], ["Ta", 0.9392, 0.8975, 0.8439], ["O", 0.8416, 0.0677, 0.9447], ["O", 0.8022, 0.115, 0.7514], ["O", 0.1596, 0.7236, 0.9018], ["O", 0.3944, 0.9041, 0.4483], ["O", 0.2788, 0.566, 0.5906], ["O", 0.2594, 0.5989, 0.6732], ["O", 0.0028, 0.467, 0.798], ["O", 0.828, 0.9445, 0.8005], ["O", 0.218, 0.6999, 0.7562], ["Ho", 0.9518, 0.9936, 0.7433], ["Ta", 0.1763, 0.4613, 0.6911], ["O", 0.3571, 0.8386, 0.5858], ["Ta", 0.1374, 0.1398, 0.5012], ["O", 0.3544, 0.4214, 0.7003], ["O", 0.8263, 0.2876, 0.8959], ["O", 0.7469, 0.5839, 0.958], ["Ho", 0.8973, 0.3004, 0.5849], ["O", 0.3484, 0.7786, 0.699], ["O", 0.0401, 0.431, 0.5706], ["O", 0.0847, 0.8571, 0.7296]]}, "definitions": "The barrier for holes is the channel's valence edge less the insulator's, and that for electrons is the insulator's conduction edge less the channel's. By our own rule, the glass's valence edge passes over one filled level for every 20 anions, which in oxides usually puts it 0.2 to 0.7 eV under the highest, and with nitrogen can put it further. Its conduction edge passes over up to as many empty levels that are spread over fewer than ten atoms.", "run_times": ["r²SCAN and HSE06 on the channel's crystal in our DFT code (8 atoms): 44 s on 16 vCPUs (Intel Xeon).", "melt, quench and vibrations of the glass with PET-MAD, 6 runs (96 atoms): 1,197 to 1,975 s each on 4 vCPUs (AMD EPYC).", "r²SCAN relaxation of the glass in our DFT code, 6 runs (96 atoms): 202 to 640 s each on 16 vCPUs (AMD EPYC, Intel Xeon).", "levels of the glass in our DFT code, once with HSE06 and twice with dielectric-dependent PBE0, 6 runs (96 atoms): 179 to 404 s each on 16 vCPUs (AMD EPYC, Intel Xeon).", "melt and quench of the insulator on the channel with PET-MAD, 10 runs (232 atoms): 652 to 1,073 s each on 16 vCPUs (AMD EPYC, Intel Xeon).", "r²SCAN relaxation of the stack in our DFT code, 10 runs (232 atoms): 427 to 1,250 s each on 16 vCPUs (AMD EPYC, Intel Xeon)."]}